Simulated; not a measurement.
{"series": "on β-Si₃N₄(0001) with 6.0 NH₂ and 6.0 NH per nm²: a precursor of Hf binds at N–H and loses NMe₂ as HNMe₂", "what_changes": "the rest of the precursor", "about": "These values are gathered from the members' own records, and the series may have further members that aren't given here. A pair of members is compared in the methods that have both. The methods disagree on it if two put it in opposite orders, each by more than any stated margin, and it's otherwise too close to tell if one is within that margin. Signs are counted likewise. A percentage is null where the mean size is within the margin. Agreement between methods doesn't show that they're right.", "quantities": [{"quantity": "the barrier from the lowest earlier minimum on the surface to the saddle, in eV", "methods_and_checks": ["Plane-wave PAW DFT on slabs in the DFT code, with no zero-point terms. A learned potential proposed the structures, r²SCAN+rVV10 converged them, and any other method is a single point on those. This sort of step missed our check against measurements. Against 4 measured apparent activation energies, of silanes with silica's OH and of water with Al–CH₃, with zero-point terms added, r²SCAN+rVV10 was off by 0.27 eV on average (31% of their mean size), and too low in 2. On the same structures the error was 0.26 eV (30%) in HSE06-D3(BJ), 0.28 eV (33%) in rev-vdW-DF2, 0.48 eV (56%) in RPBE. Of 5 differences over 0.3 eV between those cases, r²SCAN+rVV10 had the right sign in 3, and was off by 0.45 eV (55%) on average. One reference was measured in supercritical CO₂, and one is our slope through two measured rates. No barrier of a metal precursor, or on a nitride, was checked. As a rough test of energies, one molecule's ligand exchanges in r²SCAN+rVV10 released this share of a whole cycle's measured heat, which includes the film's condensation: 72% for Al₂O₃. RPBE has no dispersion term, so can put a state that dispersion binds, as it does a large adsorbed molecule, far too high. The methods' agreement is therefore also counted without it."], "members": [{"member": "Hf(NMe₂)₄", "r²SCAN+rVV10": 0.75, "HSE06-D3(BJ)": 0.75, "rev-vdW-DF2": 0.8, "RPBE": 1.36, "ωB97M-V": 0.85}, {"member": "HfCp(NMe₂)₃", "note": "Its own record lists a doubt.", "r²SCAN+rVV10": 1.17, "HSE06-D3(BJ)": 1.16, "rev-vdW-DF2": 1.25, "RPBE": 2.03, "ωB97M-V": 1.19}], "agreement": {"margin": 0.03, "all methods but RPBE": {"on_each_member's_sign": {"agree": 2, "disagree": 0}, "on_each_pair's_order": {"agree": 1, "disagree": 0}}, "all methods": {"on_each_member's_sign": {"agree": 2, "disagree": 0}, "on_each_pair's_order": {"agree": 1, "disagree": 0}}, "HSE06-D3(BJ) against r²SCAN+rVV10": {"on_each_member's_sign": {"agree": 2, "disagree": 0}, "on_each_pair's_order": {"agree": 1, "disagree": 0}, "mean_difference": -0.005, "mean_absolute_difference_as_percent_of_the_mean_size": 0.5, "mean_absolute_difference_in_changes_between_members_as_percent_of_their_mean_size": 2.4}, "rev-vdW-DF2 against r²SCAN+rVV10": {"on_each_member's_sign": {"agree": 2, "disagree": 0}, "on_each_pair's_order": {"agree": 1, "disagree": 0}, "mean_difference": 0.065, "mean_absolute_difference_as_percent_of_the_mean_size": 6.8, "mean_absolute_difference_in_changes_between_members_as_percent_of_their_mean_size": 7.1}, "ωB97M-V against r²SCAN+rVV10": {"on_each_member's_sign": {"agree": 2, "disagree": 0}, "on_each_pair's_order": {"agree": 1, "disagree": 0}, "mean_difference": 0.06, "mean_absolute_difference_as_percent_of_the_mean_size": 6.2, "mean_absolute_difference_in_changes_between_members_as_percent_of_their_mean_size": 19.0}, "RPBE against r²SCAN+rVV10": {"on_each_member's_sign": {"agree": 2, "disagree": 0}, "on_each_pair's_order": {"agree": 1, "disagree": 0}, "mean_difference": 0.735, "mean_absolute_difference_as_percent_of_the_mean_size": 76.6, "mean_absolute_difference_in_changes_between_members_as_percent_of_their_mean_size": 59.5}}}, {"quantity": "the largest rise on the whole way from the reactants to the products, any desorption included, in eV", "methods_and_checks": ["Plane-wave PAW DFT on slabs in the DFT code, with no zero-point terms. A learned potential proposed the structures, r²SCAN+rVV10 converged them, and any other method is a single point on those. This sort of step missed our check against measurements. Against 4 measured apparent activation energies, of silanes with silica's OH and of water with Al–CH₃, with zero-point terms added, r²SCAN+rVV10 was off by 0.27 eV on average (31% of their mean size), and too low in 2. On the same structures the error was 0.26 eV (30%) in HSE06-D3(BJ), 0.28 eV (33%) in rev-vdW-DF2, 0.48 eV (56%) in RPBE. Of 5 differences over 0.3 eV between those cases, r²SCAN+rVV10 had the right sign in 3, and was off by 0.45 eV (55%) on average. One reference was measured in supercritical CO₂, and one is our slope through two measured rates. No barrier of a metal precursor, or on a nitride, was checked. As a rough test of energies, one molecule's ligand exchanges in r²SCAN+rVV10 released this share of a whole cycle's measured heat, which includes the film's condensation: 72% for Al₂O₃. RPBE has no dispersion term, so can put a state that dispersion binds, as it does a large adsorbed molecule, far too high. The methods' agreement is therefore also counted without it."], "members": [{"member": "Hf(NMe₂)₄", "r²SCAN+rVV10": 0.75, "HSE06-D3(BJ)": 0.75, "rev-vdW-DF2": 0.8, "RPBE": 1.95, "ωB97M-V": 0.85}, {"member": "HfCp(NMe₂)₃", "note": "Its own record lists a doubt.", "r²SCAN+rVV10": 1.17, "HSE06-D3(BJ)": 1.16, "rev-vdW-DF2": 1.25, "RPBE": 2.59, "ωB97M-V": 1.19}], "agreement": {"margin": 0.03, "all methods but RPBE": {"on_each_member's_sign": {"agree": 2, "disagree": 0}, "on_each_pair's_order": {"agree": 1, "disagree": 0}}, "all methods": {"on_each_member's_sign": {"agree": 2, "disagree": 0}, "on_each_pair's_order": {"agree": 1, "disagree": 0}}, "HSE06-D3(BJ) against r²SCAN+rVV10": {"on_each_member's_sign": {"agree": 2, "disagree": 0}, "on_each_pair's_order": {"agree": 1, "disagree": 0}, "mean_difference": -0.005, "mean_absolute_difference_as_percent_of_the_mean_size": 0.5, "mean_absolute_difference_in_changes_between_members_as_percent_of_their_mean_size": 2.4}, "rev-vdW-DF2 against r²SCAN+rVV10": {"on_each_member's_sign": {"agree": 2, "disagree": 0}, "on_each_pair's_order": {"agree": 1, "disagree": 0}, "mean_difference": 0.065, "mean_absolute_difference_as_percent_of_the_mean_size": 6.8, "mean_absolute_difference_in_changes_between_members_as_percent_of_their_mean_size": 7.1}, "ωB97M-V against r²SCAN+rVV10": {"on_each_member's_sign": {"agree": 2, "disagree": 0}, "on_each_pair's_order": {"agree": 1, "disagree": 0}, "mean_difference": 0.06, "mean_absolute_difference_as_percent_of_the_mean_size": 6.2, "mean_absolute_difference_in_changes_between_members_as_percent_of_their_mean_size": 19.0}, "RPBE against r²SCAN+rVV10": {"on_each_member's_sign": {"agree": 2, "disagree": 0}, "on_each_pair's_order": {"agree": 1, "disagree": 0}, "mean_difference": 1.31, "mean_absolute_difference_as_percent_of_the_mean_size": 136.5, "mean_absolute_difference_in_changes_between_members_as_percent_of_their_mean_size": 52.4}}}, {"quantity": "the saddle's energy from the gas, in eV", "methods_and_checks": ["Plane-wave PAW DFT on slabs in the DFT code, with no zero-point terms. A learned potential proposed the structures, r²SCAN+rVV10 converged them, and any other method is a single point on those. This sort of step missed our check against measurements. Against 4 measured apparent activation energies, of silanes with silica's OH and of water with Al–CH₃, with zero-point terms added, r²SCAN+rVV10 was off by 0.27 eV on average (31% of their mean size), and too low in 2. On the same structures the error was 0.26 eV (30%) in HSE06-D3(BJ), 0.28 eV (33%) in rev-vdW-DF2, 0.48 eV (56%) in RPBE. Of 5 differences over 0.3 eV between those cases, r²SCAN+rVV10 had the right sign in 3, and was off by 0.45 eV (55%) on average. One reference was measured in supercritical CO₂, and one is our slope through two measured rates. No barrier of a metal precursor, or on a nitride, was checked. As a rough test of energies, one molecule's ligand exchanges in r²SCAN+rVV10 released this share of a whole cycle's measured heat, which includes the film's condensation: 72% for Al₂O₃. RPBE has no dispersion term, so can put a state that dispersion binds, as it does a large adsorbed molecule, far too high. The methods' agreement is therefore also counted without it."], "members": [{"member": "Hf(NMe₂)₄", "r²SCAN+rVV10": -0.17, "HSE06-D3(BJ)": -0.2, "rev-vdW-DF2": 0.04, "RPBE": 1.95, "ωB97M-V": -0.11}, {"member": "HfCp(NMe₂)₃", "note": "Its own record lists a doubt.", "r²SCAN+rVV10": 0.28, "HSE06-D3(BJ)": 0.23, "rev-vdW-DF2": 0.5, "RPBE": 2.59, "ωB97M-V": 0.26}], "agreement": {"margin": 0.03, "all methods but RPBE": {"on_each_member's_sign": {"agree": 1, "disagree": 1}, "on_each_pair's_order": {"agree": 1, "disagree": 0}}, "all methods": {"on_each_member's_sign": {"agree": 1, "disagree": 1}, "on_each_pair's_order": {"agree": 1, "disagree": 0}}, "HSE06-D3(BJ) against r²SCAN+rVV10": {"on_each_member's_sign": {"agree": 2, "disagree": 0}, "on_each_pair's_order": {"agree": 1, "disagree": 0}, "mean_difference": -0.04, "mean_absolute_difference_as_percent_of_the_mean_size": 17.8, "mean_absolute_difference_in_changes_between_members_as_percent_of_their_mean_size": 4.4}, "rev-vdW-DF2 against r²SCAN+rVV10": {"on_each_member's_sign": {"agree": 1, "disagree": 1}, "on_each_pair's_order": {"agree": 1, "disagree": 0}, "mean_difference": 0.215, "mean_absolute_difference_as_percent_of_the_mean_size": 95.6, "mean_absolute_difference_in_changes_between_members_as_percent_of_their_mean_size": 2.2}, "ωB97M-V against r²SCAN+rVV10": {"on_each_member's_sign": {"agree": 2, "disagree": 0}, "on_each_pair's_order": {"agree": 1, "disagree": 0}, "mean_difference": 0.02, "mean_absolute_difference_as_percent_of_the_mean_size": 17.8, "mean_absolute_difference_in_changes_between_members_as_percent_of_their_mean_size": 17.8}, "RPBE against r²SCAN+rVV10": {"on_each_member's_sign": {"agree": 1, "disagree": 1}, "on_each_pair's_order": {"agree": 1, "disagree": 0}, "mean_difference": 2.21, "mean_absolute_difference_as_percent_of_the_mean_size": 984.4, "mean_absolute_difference_in_changes_between_members_as_percent_of_their_mean_size": 42.2}}}, {"quantity": "the adsorption energy, in eV", "methods_and_checks": ["Plane-wave PAW DFT on slabs in the DFT code, with no zero-point terms. A learned potential proposed the structures, r²SCAN+rVV10 converged them, and any other method is a single point on those. This sort of step missed our check against measurements. Against 4 measured apparent activation energies, of silanes with silica's OH and of water with Al–CH₃, with zero-point terms added, r²SCAN+rVV10 was off by 0.27 eV on average (31% of their mean size), and too low in 2. On the same structures the error was 0.26 eV (30%) in HSE06-D3(BJ), 0.28 eV (33%) in rev-vdW-DF2, 0.48 eV (56%) in RPBE. Of 5 differences over 0.3 eV between those cases, r²SCAN+rVV10 had the right sign in 3, and was off by 0.45 eV (55%) on average. One reference was measured in supercritical CO₂, and one is our slope through two measured rates. No barrier of a metal precursor, or on a nitride, was checked. As a rough test of energies, one molecule's ligand exchanges in r²SCAN+rVV10 released this share of a whole cycle's measured heat, which includes the film's condensation: 72% for Al₂O₃. RPBE has no dispersion term, so can put a state that dispersion binds, as it does a large adsorbed molecule, far too high. The methods' agreement is therefore also counted without it."], "members": [{"member": "Hf(NMe₂)₄", "r²SCAN+rVV10": -0.92, "HSE06-D3(BJ)": -0.95, "rev-vdW-DF2": -0.75, "RPBE": 0.59, "ωB97M-V": -0.96}, {"member": "HfCp(NMe₂)₃", "note": "Its own record lists a doubt.", "r²SCAN+rVV10": -0.89, "HSE06-D3(BJ)": -0.92, "rev-vdW-DF2": -0.74, "RPBE": 0.56, "ωB97M-V": -0.93}], "agreement": {"margin": 0.03, "all methods but RPBE": {"on_each_member's_sign": {"agree": 2, "disagree": 0}, "on_each_pair's_order": {"agree": 0, "disagree": 0, "too_close_to_tell": 1}}, "all methods": {"on_each_member's_sign": {"agree": 0, "disagree": 2}, "on_each_pair's_order": {"agree": 0, "disagree": 0, "too_close_to_tell": 1}}, "HSE06-D3(BJ) against r²SCAN+rVV10": {"on_each_member's_sign": {"agree": 2, "disagree": 0}, "on_each_pair's_order": {"agree": 0, "disagree": 0, "too_close_to_tell": 1}, "mean_difference": -0.03, "mean_absolute_difference_as_percent_of_the_mean_size": 3.3, "mean_absolute_difference_in_changes_between_members_as_percent_of_their_mean_size": 0.0}, "rev-vdW-DF2 against r²SCAN+rVV10": {"on_each_member's_sign": {"agree": 2, "disagree": 0}, "on_each_pair's_order": {"agree": 0, "disagree": 0, "too_close_to_tell": 1}, "mean_difference": 0.16, "mean_absolute_difference_as_percent_of_the_mean_size": 17.7, "mean_absolute_difference_in_changes_between_members_as_percent_of_their_mean_size": 66.7}, "ωB97M-V against r²SCAN+rVV10": {"on_each_member's_sign": {"agree": 2, "disagree": 0}, "on_each_pair's_order": {"agree": 0, "disagree": 0, "too_close_to_tell": 1}, "mean_difference": -0.04, "mean_absolute_difference_as_percent_of_the_mean_size": 4.4, "mean_absolute_difference_in_changes_between_members_as_percent_of_their_mean_size": 0.0}, "RPBE against r²SCAN+rVV10": {"on_each_member's_sign": {"agree": 0, "disagree": 2}, "on_each_pair's_order": {"agree": 0, "disagree": 0, "too_close_to_tell": 1}, "mean_difference": 1.48, "mean_absolute_difference_as_percent_of_the_mean_size": 163.5, "mean_absolute_difference_in_changes_between_members_as_percent_of_their_mean_size": 200.0}}}, {"quantity": "the reaction energy, in eV", "methods_and_checks": ["Plane-wave PAW DFT on slabs in the DFT code, with no zero-point terms. A learned potential proposed the structures, r²SCAN+rVV10 converged them, and any other method is a single point on those. This sort of step missed our check against measurements. Against 4 measured apparent activation energies, of silanes with silica's OH and of water with Al–CH₃, with zero-point terms added, r²SCAN+rVV10 was off by 0.27 eV on average (31% of their mean size), and too low in 2. On the same structures the error was 0.26 eV (30%) in HSE06-D3(BJ), 0.28 eV (33%) in rev-vdW-DF2, 0.48 eV (56%) in RPBE. Of 5 differences over 0.3 eV between those cases, r²SCAN+rVV10 had the right sign in 3, and was off by 0.45 eV (55%) on average. One reference was measured in supercritical CO₂, and one is our slope through two measured rates. No barrier of a metal precursor, or on a nitride, was checked. As a rough test of energies, one molecule's ligand exchanges in r²SCAN+rVV10 released this share of a whole cycle's measured heat, which includes the film's condensation: 72% for Al₂O₃. RPBE has no dispersion term, so can put a state that dispersion binds, as it does a large adsorbed molecule, far too high. The methods' agreement is therefore also counted without it."], "members": [{"member": "Hf(NMe₂)₄", "r²SCAN+rVV10": -0.65, "HSE06-D3(BJ)": -0.75, "rev-vdW-DF2": -0.46, "RPBE": 0.68, "ωB97M-V": -0.79}, {"member": "HfCp(NMe₂)₃", "note": "Its own record lists a doubt.", "r²SCAN+rVV10": -0.5, "HSE06-D3(BJ)": -0.67, "rev-vdW-DF2": -0.33, "RPBE": 0.66, "ωB97M-V": -0.63}], "agreement": {"margin": 0.03, "all methods but RPBE": {"on_each_member's_sign": {"agree": 2, "disagree": 0}, "on_each_pair's_order": {"agree": 1, "disagree": 0}}, "all methods": {"on_each_member's_sign": {"agree": 0, "disagree": 2}, "on_each_pair's_order": {"agree": 0, "disagree": 0, "too_close_to_tell": 1}}, "HSE06-D3(BJ) against r²SCAN+rVV10": {"on_each_member's_sign": {"agree": 2, "disagree": 0}, "on_each_pair's_order": {"agree": 1, "disagree": 0}, "mean_difference": -0.135, "mean_absolute_difference_as_percent_of_the_mean_size": 23.5, "mean_absolute_difference_in_changes_between_members_as_percent_of_their_mean_size": 46.7}, "rev-vdW-DF2 against r²SCAN+rVV10": {"on_each_member's_sign": {"agree": 2, "disagree": 0}, "on_each_pair's_order": {"agree": 1, "disagree": 0}, "mean_difference": 0.18, "mean_absolute_difference_as_percent_of_the_mean_size": 31.3, "mean_absolute_difference_in_changes_between_members_as_percent_of_their_mean_size": 13.3}, "ωB97M-V against r²SCAN+rVV10": {"on_each_member's_sign": {"agree": 2, "disagree": 0}, "on_each_pair's_order": {"agree": 1, "disagree": 0}, "mean_difference": -0.135, "mean_absolute_difference_as_percent_of_the_mean_size": 23.5, "mean_absolute_difference_in_changes_between_members_as_percent_of_their_mean_size": 6.7}, "RPBE against r²SCAN+rVV10": {"on_each_member's_sign": {"agree": 0, "disagree": 2}, "on_each_pair's_order": {"agree": 0, "disagree": 0, "too_close_to_tell": 1}, "mean_difference": 1.25, "mean_absolute_difference_as_percent_of_the_mean_size": 216.5, "mean_absolute_difference_in_changes_between_members_as_percent_of_their_mean_size": 113.3}}}]}